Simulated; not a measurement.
{"formula": "Ag5PSe4Cl2", "space_group": "Amm2", "property": "electric field gradients and quadrupole couplings", "method": {"name": "r²SCAN", "program": "dft", "known_error": "In our tests on 74 crystals, 83 quadrupole couplings of various elements lay typically 10% from the measured ones, and within 25% four times in five, though small ones can be far off."}, "notes": ["The gradients are for atoms at rest. Vzz is the tensor's principal value of largest size. A coupling is the size of eQVzz/h, for the isotope's tabulated quadrupole moment Q (Stone, IAEA, INDC(NDS)-0833, 2021). A site's number counts its element's sites in the structure's order.", "The remaining notes are on the crystal's structure and ground state.", "r²SCAN puts Cu's and Ag's filled d levels too high, so such a compound's gap is typically 0.6 to 1.1 eV too narrow, and can close."], "caution": "Some of these results are doubtful; see the notes after them.", "structure": {"cell": {"a": 7.696, "b": 11.713, "c": 6.28}, "sites": [["Ag", "2a", 0, 0, 0], ["Ag", "8f", 0.2696, 0.2001, 0.4756], ["P", "2b", 0.5, 0, 0.0769], ["Se", "4c", 0.2603, 0, 0.276], ["Se", "4e", 0.5, 0.1508, 0.8556], ["Cl", "4d", 0, 0.1704, 0.7248]], "relaxed_in": "r²SCAN", "starting_structure": "a calculated one, made by putting other elements into a structure from the Materials Project or the Crystallography Open Database and relaxing it with the learned potential PET-OMat"}, "values": {"sites": {"Ag1": {"Vzz_1e21_V_per_m2": 1.52, "asymmetry": 0.89}, "Ag2": {"Vzz_1e21_V_per_m2": -6.33, "asymmetry": 0.92}, "P": {"Vzz_1e21_V_per_m2": -0.46, "asymmetry": 0.93}, "Se1": {"Vzz_1e21_V_per_m2": 41.3, "asymmetry": 0.07}, "Se2": {"Vzz_1e21_V_per_m2": 44.6, "asymmetry": 0.01}, "Cl": {"Vzz_1e21_V_per_m2": -6.33, "asymmetry": 0.12, "Vzz_axis": "at 79° to its shortest bond (to Ag)", "isotope": "35Cl", "quadrupole_coupling_size_MHz": 12.5, "highest_NQR_line_MHz": 6.27}}}, "ground_state": {"method": "r²SCAN", "program": "dft", "energy_above_hull_meV_per_atom": 0, "magnetic_order": "none"}, "notes_on_the_results": {"notes": ["Among the atoms of Cl, Vzz lies along 2 different directions.", "By Löwdin's projections, Cl's p orbital along the axis of Vzz holds 1.93 electrons, and the two across it 1.85 each on average. These counts move charge from anions to cations, so they compare only between sites with like neighbours, and to about 0.03 electron. In our tests an imbalance of under 0.2 electron followed the gradient poorly.", "Where the asymmetry is near 1, Vzz's sign and axis say little."]}, "run_times": {"this_property": ["r²SCAN single point with electric field gradients (12 atoms, 144 k-points): 47 s on 4 vCPUs (Intel Xeon).", "r²SCAN single point (12 atoms, 144 k-points): 64 s on 4 vCPUs (Intel Xeon).", "Together these used 7.4 vCPU-minutes."]}}